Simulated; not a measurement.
{"formula": "Ba2YCu4O8", "space_group": "Cmmm", "property": "relaxed structure and ground state", "method": {"name": "PBEsol", "program": "dft", "in_general": "The crystal is relaxed with density functional theory in a plane-wave PAW code, using PBEsol, a GGA functional, with spin. DFT starts from a learned potential's guess (PET-MAD or PET-OMat) where that lies near the starting structure, and from the starting structure too where the guess goes far. A few collinear magnetic orders are tried wherever a moment survives, and the relaxation keeps the starting symmetry unless such an order lowers it. All this is at 0 K, for perfectly ordered crystals, without zero-point energy, spin–orbit coupling, a Hubbard U or long-range dispersion forces."}, "structure": {"cell": {"a": 3.836, "b": 26.833, "c": 3.832}, "sites": [["Ba", "4i", 0, 0.1353, 0], ["Y", "2a", 0, 0, 0], ["Cu", "4j", 0, 0.2877, 0.5], ["Cu", "4j", 0, 0.438, 0.5], ["O", "4i", 0, 0.447, 0], ["O", "4j", 0, 0.0525, 0.5], ["O", "4j", 0, 0.2179, 0.5], ["O", "4j", 0, 0.3556, 0.5]], "relaxed_in": "PBEsol", "starting_structure": "a measured one from the Crystallography Open Database", "before_relaxation": {"space_group": "Cmmm", "cell": {"a": 3.871, "b": 27.231, "c": 3.84}, "sites": [["Ba", "4i", 0, 0.135, 0], ["Y", "2a", 0, 0, 0], ["Cu", "4j", 0, 0.287, 0.5], ["Cu", "4j", 0, 0.4386, 0.5], ["O", "4i", 0, 0.4475, 0], ["O", "4j", 0, 0.0521, 0.5], ["O", "4j", 0, 0.2182, 0.5], ["O", "4j", 0, 0.3544, 0.5]]}}, "values": {"volume_Å3_per_atom": 13.15, "density_g_per_cm3": 6.28, "formation_energy_eV_per_atom": -1.747, "band_gap_eV": 0.0, "magnetic_order": "none"}, "measured": ["Measured at 295 K: a = 3.871 Å, b = 27.231 Å and c = 3.840 Å (Lightfoot et al., Acta Crystallographica C, 1991; COD 1000031). The relaxed volume is 2.6% smaller. In the measured cell, the relaxed fractional coordinates put every atom within 0.04 Å of its measured place."], "notes_on_the_results": {"notes": ["Relaxed Ba₂YCu₄O₈: space group Cmmm, 15 atoms in the primitive cell, 13.15 Å³ per atom, 6.28 g/cm³", "Neighbours: Ba has 10 O (4 at 2.72 and 6 at 2.93 Å). Y has 8 O (4 at 2.38 and 4 at 2.39 Å) [YO₈ cube]. Cu1 has 4 O (1 at 1.82, 1 at 1.87 and 2 at 1.92 Å) [CuO₄ square, angles 86 to 94°]. Cu2 has 5 O (4 at 1.93 and 1 at 2.21 Å) [CuO₅ square pyramid]. O1 and O2 have 2 Cu at 1.93 Å (165 to 166° apart), 2 Y at 2.38 to 2.39 Å and 2 Ba at 2.93 Å. O3 has 3 Cu (1 at 1.87 and 2 at 1.92 Å) and 2 Ba at 2.93 Å. O4 has 2 Cu at 1.82 and 2.21 Å (180° apart) and 4 Ba at 2.72 Å. The shortest Cu–Cu distance is 2.79 Å, Y–Cu 3.18 Å, Ba–Cu 3.35 Å, Ba–Y 3.63 Å, Ba–Ba 3.83 Å and Y–Y 3.83 Å.", "Formation energy: −1.747 eV per atom, from bcc Ba (space group Im-3m), hcp Y (space group P6_3/mmc), fcc Cu (space group Fm-3m) and O₂ molecules.", "Magnetism: no moments. No lower state came from starting with parallel or opposed spins.", "Band gap (PBEsol): none, so it is a metal. The density of states at the Fermi level, averaged over about 0.1 eV, is 0.24 per eV per atom."]}, "run_times": {"this_calculation": ["PBEsol single point, 17 runs: from 8 s (15 atoms, 160 k-points, light settings) to 32 s (30 atoms, 60 k-points, spin-polarised, light settings) on 4 vCPUs (AMD EPYC), summing to 5.1 min.", "PBEsol single point, 3 runs (30 atoms, spin-polarised, light settings): from 13 s (80 k-points) to 21 s (98 k-points) on 16 vCPUs (AMD EPYC), summing to 50 s.", "PBEsol relaxation (15 atoms, 196 k-points, 7 steps): 8 s on 16 vCPUs (AMD EPYC).", "PBEsol single point with band energies (15 atoms, 200 k-points, bands at 206 k-points): 16 s on 16 vCPUs (AMD EPYC).", "Together these used 40 vCPU-minutes."]}}